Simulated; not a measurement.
{"formula": "TiW", "space_group": "Pmmn", "property": "surface energy and work function", "of": {"face": "(0 1 1)", "termination": "half a plane of Ti, with TiW at 1.06 Å beneath it as cut"}, "method": {"name": "r²SCAN on a slab", "program": "dft", "known_error": "In our r²SCAN tests, work functions were 0.2 eV too low on average and up to 0.7 (37 faces of 16 crystals), and five elements' mean surface energies within 21% of measurement; compounds' are untested."}, "notes": ["The surface stress is rough: in our test on one face of a metal, it went from 0.8 to 1.9 N/m with the mesh and the thickness.", "The cut leaves half of one plane on each side, and a face that ends in a whole plane can have very different values.", "The slab is bare and stoichiometric. A learned potential (PET-OMat) chose its cut and starting positions, from which r²SCAN relaxed it. A reconstruction may have been missed, and no other thickness was tried.", "The values leave out spin–orbit coupling."], "structure": {"origin_choice": 2, "cell": {"a": 3.167, "b": 4.487, "c": 9.157}, "sites": [["Ti", "2a", 0.25, 0.25, 0.0235], ["Ti", "2b", 0.25, 0.75, 0.2525], ["W", "2a", 0.25, 0.25, 0.4944], ["W", "2b", 0.25, 0.75, 0.7412]], "relaxed_in": "r²SCAN", "starting_structure": "a calculated one from the Open Quantum Materials Database", "slab": {"atoms": 24, "thickness_A": 12.1, "surface_cell": {"a": 3.17, "b": 10.2, "gamma": 90.0}}}, "values": {"surface_energy_J_per_m2": 2.51, "work_function_eV": 3.66, "tensile_surface_stress_averaged_over_directions_N_per_m": 2.9, "outer_atoms_move_out_from_slab_middle_A": {"Ti": -0.2}}, "ground_state": {"method": "r²SCAN", "program": "dft", "energy_above_hull_meV_per_atom": 52, "magnetic_order": "none"}, "notes_on_the_results": {"notes": ["The cut breaks 24.8 Ti–Ti (2.78 to 3.07 Å), 24.8 Ti–W (2.75 to 3.42 Å) and 12.4 W–W (2.75 to 3.18 Å) bonds per nm², for the two new faces together.", "Another cut of this face gives 2.7 J/m², as the mean of its two sides.", "The remaining notes are on the crystal's structure and ground state.", "Another structure of this formula, one from OQMD in space group Cmmm, lies 7 meV per atom below the crystal."]}, "run_times": {"this_property": ["The learned potential PET-OMat, first guess at the structure, which DFT may not use (8 atoms): 7 s on 4 vCPUs (AMD EPYC).", "The learned potential PET-OMat, screening and relaxations of candidate slabs, 3 runs (at most 112 atoms): from 26 s (1 face) to 2.7 min (12 faces) on 16 vCPUs, summing to 3.9 min.", "r²SCAN relaxation in a fixed cell, 4 runs (cell with vacuum): from 35 s (24 atoms, 48 k-points, 7 steps) to 2.7 min (24 atoms, 48 k-points, 6 steps) on 16 vCPUs, summing to 5.0 min.", "r²SCAN single point, 7 runs: from 9 s (8 atoms, 1,620 k-points) to 58 s (24 atoms, 108 k-points, cell with vacuum) on 16 vCPUs, summing to 4.0 min.", "Together these used 3.4 vCPU-hours.", "These runs were for 4 cuts of its faces together."]}}